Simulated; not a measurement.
{"formula": "Pd9PtCu2", "space_group": "P4/mmm", "property": "magnetic ordering temperature, exchange couplings and magnons", "method": {"name": "r²SCAN linear response, with a classical Monte Carlo", "program": "The DFT code and UppASD 6.0.2"}, "notes": ["The spins are turned slightly, with all the electrons free to relax, and the energy is mapped on E = −Σ J e·e over pairs of unit vectors, so a positive J favours parallel spins.", "The Curie–Weiss temperature is much rougher than an ordering temperature, and can have the wrong sign where couplings compete.", "A coupling's neighbours are the number of such pairs that an atom of its first site has, on average.", "An element's sites are numbered as they come in the structure.", "The values leave out spin–orbit coupling."], "caution": "Some of these results are doubtful; see the notes after them.", "values": {"curie_temperature_K": 98, "mean_field_temperature_K": 139, "curie_weiss_temperature_K": 127, "model_keeps_the_order": true, "magnon_bandwidth_meV": 370, "mean_spins_with_what_they_induce_μB": {"Pd4": 0.46, "Pt": 0.27}, "chief_couplings": [{"pair": "Pd4–Pd4", "distance_Å": 2.73, "neighbours": 4, "J_meV": 4.23}, {"pair": "Pd4–Pd4", "distance_Å": 3.86, "neighbours": 2, "J_meV": 0.79}, {"pair": "Pd4–Pd4", "distance_Å": 3.86, "neighbours": 2, "J_meV": 0.24}, {"pair": "Pd4–Pd4", "distance_Å": 4.0, "neighbours": 1, "J_meV": 0.89}, {"pair": "Pd4–Pd4", "distance_Å": 5.56, "neighbours": 2, "J_meV": 0.98}, {"pair": "Pd4–Pd4", "distance_Å": 5.56, "neighbours": 2, "J_meV": 0.62}, {"pair": "Pd4–Pd4", "distance_Å": 9.75, "neighbours": 8, "J_meV": 0.11}, {"pair": "Pd4–Pt", "distance_Å": 2.78, "neighbours": 2, "J_meV": 4.36}, {"pair": "Pt–Pt", "distance_Å": 3.86, "neighbours": 4, "J_meV": 1.42}, {"pair": "Pt–Pt", "distance_Å": 5.47, "neighbours": 4, "J_meV": 0.8}]}, "structure": {"cell": {"a": 3.865, "c": 11.599}, "sites": [["Pd", "1a", 0, 0, 0], ["Pd", "2e", 0, 0.5, 0.5], ["Pd", "2g", 0, 0, 0.3367], ["Pd", "4i", 0, 0.5, 0.1725], ["Pt", "1c", 0.5, 0.5, 0], ["Cu", "2h", 0.5, 0.5, 0.3363]], "relaxed_in": "r²SCAN", "starting_structure": "a calculated one from the Alexandria database"}, "ground_state": {"method": "r²SCAN", "program": "dft", "energy_above_hull_meV_per_atom": 13, "magnetic_order": "ferromagnetic", "kind_of_order_is_decided_in_this_method": false}, "notes_on_the_results": {"notes": ["In this calculation it is a metal. The moments on Pd1 (0.11 μB), Pd2 (0.18 μB) and Pd3 (0.17 μB) count as induced, and not as spins. Induced moments are by Hirshfeld's partitioning. The spins of Pt are given the atoms' own moments, by Hirshfeld's partitioning, since the DFT code's figure for the moment that turns with each is much smaller, or of the other sign. The magnons depend on that choice, and are rough.", "All of one atom's couplings add up to: Pd4 +33.5, Pt +43.8 meV. The model fades them out between 12 and 24 Å, and each sum is of the faded ones, though the chief couplings are given whole.", "In the model this order is stable against every small turn, so no spiral, canting or other order lies lower.", "Moments this small change their size as they turn, which the model leaves out, so the temperatures may be wrong by a factor of two or more.", "The magnons are from linear spin-wave theory without anisotropy, and the stiffness D of ħω = Dq² is 243 meV Å², the geometric mean of three principal values that run from 150 to 310. That is an exchange stiffness A of 1.1 pJ/m. But the long waves depend too much on distant couplings for that to be given as a value. The higher magnons would be broadened by the electrons' spin flips. The model holds these small moments at a fixed size, so its magnons may be far off.", "The response is on a k-mesh of 486 points, with a smearing of 0.1 eV.", "A metal's distant couplings converge slowly. In our test on 142 metals of up to 16 atoms, by the force theorem, a k-mesh 1.5 times as fine, with the couplings faded out by 36 Å, changed the mean-field temperature by a median 1%. It changed those stiffnesses and magnon speeds that we would give as values by a median 3%, and one in ten by over 14%, and it reversed the order's stability against small turns in 9 of the metals.", "The remaining notes are on the crystal's structure and ground state.", "The magnetic order is undecided, since the lowest states are too close to rank with confidence. DFT often gives a metal weak moments that the real one lacks, so this one's may not be real.", "Spin–orbit coupling takes the ground state's largest spin moment from 0.40 to 0.25 μB."]}, "run_times": {"this_property": ["r²SCAN single point (12 atoms, 100 k-points, spin-polarised, light settings): 13 s on 4 vCPUs (AMD EPYC).", "r²SCAN single point with exchange couplings (12 atoms, 486 k-points, spin-polarised): 16 min on 16 vCPUs (Intel Xeon).", "UppASD, classical Heisenberg Monte Carlo temperature scan with the model's ground state and spin waves (5 spins and 4,190 couplings per cell, supercells of some thousands of spins): 8.2 min on 4 vCPUs (AMD EPYC).", "Together these used 4.9 vCPU-hours."]}}